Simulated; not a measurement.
{"guest": "Zn", "face": "Ni(111)", "about": "Zn in place of Ni, from the face inwards. That bears on whether it gathers at the face of a growing film of Ni, or is buried in it.", "method": "Plane-wave PAW DFT in VASP 6.6.1, with its usual datasets at 450 eV. rev-vdW-DF2 made the structures, from the proposals of the learned potential PET-MAD. RPBE, BEEF-vdW and r²SCAN+rVV10 are single points on those, with all lengths scaled to each one's own lattice. The face is an ideal one, in a small cell with no other defect, and energies are electronic unless they say otherwise. The slab is Ni54, 10.1 Å thick with its lowest 18 atoms held, in a cell of 0.48 nm² by 23.6 Å. Its k-mesh is 3×3 for structures and 5×5 for energies, which are extrapolated from a Gaussian smearing of 0.2 eV, and have a dipole correction. The slab is a ferromagnet in every run, and rev-vdW-DF2's nonlocal term has its form for spin. Against rev-vdW-DF2's, lengths are +1.8% in RPBE, +1.2% in BEEF-vdW, -0.6% in r²SCAN+rVV10. The guest is counted from solid Zn, and the atom that it replaces from ferromagnetic solid Ni.", "search": "One Ni atom was replaced in each of 3 of its planes. At each site, PET-MAD relaxed 32 starts up to 1.5 Å off the site, and DFT the lowest one or two that stayed within 2.4 Å of it and left the other atoms on theirs. Any structure in which whole planes of the film had slid was set aside, even if lower, since these values are for the unfaulted film. The guest may be lower between the atoms, on top of the face, or where a neighbour has filled the site, none of which is sought here, and nor is any barrier.", "known_errors": ["Our check against measurements, mostly quoted ones, had only lone atoms in pure metals, with no halogen and only two on a lattice site. It added the interstitials' zero-point energies. For the deepest H's energy against the enthalpy of solution in the bulk, in 14 cases (H), rev-vdW-DF2 was off by a mean 0.11 eV (24% of their mean size), and by 21% in the changes between them, which met our mark. The first figure is 42% in RPBE, 52% in BEEF-vdW and 23% in r²SCAN+rVV10. For the face's state against the deepest, beside the enthalpy of segregation, in 15 cases (C, S, Si and H), rev-vdW-DF2 was off by a mean 0.29 eV (23% of their mean size), and by 56% in the changes between them, which missed our mark. The first figure is 25% in RPBE, 25% in BEEF-vdW and 30% in r²SCAN+rVV10. Those on a lattice site were off by 0.70 eV (50%) and 0.75 eV (79%), against measurements that we had marked beforehand as weak.", "In random samples, the differences between a case's states and tops moved by a mean 0.01 eV (1% of their mean size) and at most 0.10 eV, in 174 cases, with two more k-points each way in rev-vdW-DF2. Lone atoms' formation energies then moved by a mean 0.01 eV (1% of their mean size) and at most 0.14 eV, in 171 cases. The Bader charges' grid wasn't tested.", "Our DFT code, a second code with its own datasets, differed on the energies between states and tops by a mean 0.02 eV (1% of their mean size) and at most 0.14 eV, in 122 cases, and in r²SCAN+rVV10 by a mean 0.02 eV (1% of their mean size) and at most 0.15 eV, in 122 cases. It didn't repeat the formation energies.", "On lattice sites, a larger slab moved those differences in rev-vdW-DF2 by a mean 0.11 eV (13% of their mean size) and at most 0.53 eV, in 18 cases, and the formation energies by a mean 0.09 eV (5% of their mean size) and at most 0.59 eV, in 20 cases.", "Between the atoms, a larger slab moved those differences in rev-vdW-DF2 by a mean 0.08 eV (4% of their mean size) and at most 0.37 eV, in 9 cases, and the formation energies by a mean 0.05 eV (4% of their mean size) and at most 0.20 eV, in 9 cases.", "With three times the starts, on the same potential, 1 of 119 states and 1 of 15 tops were new or over 0.05 eV lower."], "sites": [{"site_under_the_outermost_atoms_Å": 0.0, "the_guest_lies": "in the site", "formation_energy_eV": {"rev-vdW-DF2": -0.91, "RPBE": -0.8, "BEEF-vdW": -0.85, "r²SCAN+rVV10": -0.79, "range": "0.12 eV, 14% of their mean size", "signs": "agree"}, "energy_over_that_at_4.0_Å_eV": {"rev-vdW-DF2": -0.52, "RPBE": -0.46, "BEEF-vdW": -0.47, "r²SCAN+rVV10": -0.44, "range": "0.08 eV, 17% of their mean size", "signs": "agree"}, "in_rev-vdW-DF2": {"move_off_the_site_Å": 0.25, "height_over_the_clean_face's_outermost_atoms_Å": 0.25, "nearest_neighbours_Å": {"Ni": [2.5, 2.5, 2.5, 2.5, 2.5, 2.5, 2.64, 2.64, 2.64]}, "bader_charge_e": 0.23, "largest_move_of_a_film_atom_Å": 0.02, "change_of_the_cell's_moment_μB": -1.5, "it_and_its_neighbours_Å": "Zn 0.00 0.00 0.25; Ni 1.25 -2.15 -0.01; Ni -1.25 -2.15 -0.01; Ni 2.49 0.00 -0.01; Ni -2.49 0.00 -0.01; Ni 1.24 2.16 -0.01; Ni -1.24 2.16 -0.01; Ni 1.23 0.71 -1.99; Ni -1.23 0.71 -1.99; Ni 0.00 -1.42 -1.99"}}, {"site_under_the_outermost_atoms_Å": 2.0, "the_guest_lies": "in the site", "formation_energy_eV": {"rev-vdW-DF2": -0.46, "RPBE": -0.41, "BEEF-vdW": -0.45, "r²SCAN+rVV10": -0.46, "range": "0.05 eV, 11% of their mean size", "signs": "agree"}, "energy_over_that_at_4.0_Å_eV": {"rev-vdW-DF2": -0.07, "RPBE": -0.07, "BEEF-vdW": -0.07, "r²SCAN+rVV10": -0.11, "range": "0.04 eV, of values near zero", "signs": "agree"}, "in_rev-vdW-DF2": {"move_off_the_site_Å": 0.02, "height_over_the_clean_face's_outermost_atoms_Å": -1.98, "nearest_neighbours_Å": {"Ni": [2.48, 2.48, 2.48, 2.48, 2.48, 2.48, 2.48, 2.48, 2.48, 2.5, 2.5, 2.5]}, "bader_charge_e": 0.31, "largest_move_of_a_film_atom_Å": 0.05, "change_of_the_cell's_moment_μB": -1.8, "it_and_its_neighbours_Å": "Zn 0.00 0.00 -1.98; Ni 1.24 -2.15 -1.97; Ni 2.48 0.00 -1.97; Ni -1.24 -2.15 -1.97; Ni 1.24 2.15 -1.97; Ni -2.48 0.00 -1.97; Ni -1.24 2.15 -1.97; Ni 1.24 -0.72 0.05; Ni -1.24 -0.72 0.05; Ni 0.00 1.44 0.05; Ni 0.00 -1.44 -4.02; Ni 1.24 0.72 -4.02; Ni -1.25 0.72 -4.02"}}, {"site_under_the_outermost_atoms_Å": 4.0, "the_guest_lies": "in the site", "formation_energy_eV": {"rev-vdW-DF2": -0.39, "RPBE": -0.34, "BEEF-vdW": -0.38, "r²SCAN+rVV10": -0.35, "range": "0.05 eV, 14% of their mean size", "signs": "agree"}, "in_rev-vdW-DF2": {"move_off_the_site_Å": 0.02, "height_over_the_clean_face's_outermost_atoms_Å": -3.99, "nearest_neighbours_Å": {"Ni": [2.48, 2.48, 2.48, 2.48, 2.48, 2.48, 2.5, 2.5, 2.5, 2.5, 2.5, 2.5]}, "bader_charge_e": 0.28, "largest_move_of_a_film_atom_Å": 0.05, "change_of_the_cell's_moment_μB": -1.7, "it_and_its_neighbours_Å": "Zn 0.00 0.00 -3.99; Ni 2.48 0.00 -3.99; Ni 1.24 -2.15 -3.99; Ni 1.24 2.15 -3.99; Ni -1.24 2.15 -3.99; Ni -1.24 -2.15 -3.99; Ni -2.48 0.00 -3.99; Ni 1.24 -0.72 -1.95; Ni 0.00 1.44 -1.95; Ni -1.24 -0.72 -1.95; Ni 0.00 -1.44 -6.04; Ni 1.24 0.72 -6.04; Ni -1.24 0.72 -6.04"}}], "run_times": ["rev-vdW-DF2 single points on a crystal at several volumes in VASP, 2 runs (1 to 2 atoms): 356 to 471 s each on 16 vCPUs (AMD EPYC).", "RPBE single points on a crystal at several volumes in VASP, 2 runs (1 to 2 atoms): 41 to 47 s each on 16 vCPUs (AMD EPYC).", "BEEF-vdW single points on a crystal at several volumes in VASP, 2 runs (1 to 2 atoms): 263 to 380 s each on 16 vCPUs (AMD EPYC, Intel Xeon).", "r²SCAN+rVV10 single points on a crystal at several volumes in VASP, 2 runs (1 to 2 atoms): 106 to 166 s each on 16 vCPUs (AMD EPYC).", "a search with the learned potential PET-MAD, 4 runs (54 atoms): 33 to 63 s each on 16 vCPUs (AMD EPYC, Intel Xeon).", "rev-vdW-DF2 relaxation of a slab in VASP, with the learned potential PET-MAD choosing the steps, 5 runs (54 atoms): 1,556 to 2,508 s each on 16 vCPUs (AMD EPYC, Intel Xeon).", "rev-vdW-DF2 single point on a slab in VASP, with Bader's charges by critic2, 4 runs (54 atoms): 1,804 to 4,842 s each on 16 vCPUs (AMD EPYC).", "RPBE, BEEF-vdW and r²SCAN+rVV10 single points on a slab in VASP, 4 runs (54 atoms): 7,824 to 14,699 s each on 16 vCPUs (AMD EPYC, Intel Xeon)."]}